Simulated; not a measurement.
{"material": "amorphous Ga₁O₁.₂₉N₀.₁₄ on InAs", "family": "amorphous insulators on silicon, germanium and other cubic channels", "design": {"channel": "InAs", "host": "Ga", "guest": null, "share": 0.3, "nitrogen": 0.1}, "what": "band alignment of amorphous Ga₁O₁.₂₉N₀.₁₄ and InAs(001), as the mean of 10 stacks", "method": "A stack is periodic, with two abrupt interfaces on InAs(001), and has no native oxide, interlayer, hydrogen or fixed charge. Both of the channel's faces end in In. The insulator has just enough extra anions to take the electrons of the faces' cut bonds. The insulator was melted and quenched between the faces by the learned potential PET-MAD, with every mass set to 25 u, under restraints that keep the channel whole, its back bonds free of anions, the anions apart and the film unpolarised. Then r²SCAN relaxed it for up to about eight steps at one k-point, with the channel's inner planes held, and lined up the two sides by the potentials at their atoms. The insulator's edges are medians over 6 cells of the glass alone, which PET-MAD quenched and r²SCAN relaxed. They are from PBE0 with 1/ε∞ of exact exchange, in one snapshot of PET-MAD's zero-point and 300 K vibrations. The channel's edges are HSE06's at r²SCAN's lattice, with the valence edge raised as spin–orbit coupling raises r²SCAN's. The code is our DFT code, but for the channel's lattice and spin–orbit shift and the glass's ε∞, which are VASP's. The optical permittivity is from r²SCAN in VASP.", "check_against_measurements": {"summary": "This method failed its check, against internal photoemission from one group on 12 channels and photoemission from seven groups on silicon. Between channels, a change in the insulator's conduction edge over the channel's valence edge was 0.68 eV off (root mean square), where 0.5 was allowed and predicting no change gives 0.70. A change of insulator was 0.69 eV off for electrons, against 0.64, and 0.87 for holes, against 0.92. Without silica, both were about twice as far off as predicting no change. Against internal photoemission, the conduction edges of insulators other than silica lay 0.5 eV too low on silicon, on average, and 0.5 eV too high on germanium. Barriers for holes were 0.7 eV too high on average, and Al₂O₃'s and HfO₂'s on silicon 0.9 to 2.3 eV too high. Nine of the alloy channels weren't compared, SiGe among them. The channel's gap, which the barrier for electrons subtracts, is unchecked, as are the density, the permittivity and the bonds.", "properties": {}}, "caveats": ["The potential feels no long-range field, and it sets where the ions near the interface end up, and so the interface's dipole. Melting eight pairs again in r²SCAN moved their mean barriers by up to 0.7 eV, and the standard errors leave that out.", "A stack has a gap if r²SCAN gives it over 0.3 eV at its one k-point. The others are averaged in, and the mean is unsound if they are the majority.", "By our own rule, a cell is partly crystallised if its cations' strongest Bragg peak is over half a perfect crystal's. Glassy ones have 0.15 to 0.4 of it, and some lie between.", "The hybrid's gaps of these glasses can miss those of real films by about 2 eV either way. Silica's is 9.9 eV against a measured 8.9 (Afanas'ev and Stesmans, 2000)."], "percent_of_stacks_with_a_gap": 100.0, "channel_gap_ev": 0.236, "values": {"electron_barrier_ev": 1.185, "hole_barrier_ev": 2.867, "insulator_gap_ev": 4.288, "density_g_cm3": 5.039, "optical_permittivity": 3.616}, "standard_errors_of_sampling": {"electron_barrier_ev": 0.078, "hole_barrier_ev": 0.098, "insulator_gap_ev": 0.096, "density_g_cm3": 0.043, "optical_permittivity": 0.036}, "standard_deviation_between_stacks_ev": 0.226, "with_the_glass_edges_from": {"r2scan": {"electron_barrier_ev": 0.521, "hole_barrier_ev": 1.706}, "hse06": {"electron_barrier_ev": 0.864, "hole_barrier_ev": 2.452}, "dielectric_dependent_pbe0_at_rest": {"electron_barrier_ev": 1.284, "hole_barrier_ev": 2.999}}, "partly_crystallised_but_counted_with_the_rest": {"stacks": "0 of 10", "cells_of_the_glass": "0 of 6"}, "definitions": "The barrier for holes is the channel's valence edge less the insulator's, and that for electrons is the insulator's conduction edge less the channel's. By our own rule, the glass's valence edge passes over one filled level for every 20 anions, which in oxides usually puts it 0.2 to 0.7 eV under the highest, and with nitrogen can put it further. Its conduction edge passes over up to as many empty levels that are spread over fewer than ten atoms.", "run_times": ["r²SCAN and HSE06 on the channel's crystal in our DFT code (8 atoms): 52 s on 16 vCPUs (AMD EPYC).", "melt, quench and vibrations of the glass with PET-MAD, 6 runs (124 atoms): 2,705 to 3,780 s each on 4 vCPUs (AMD EPYC).", "r²SCAN relaxation of the glass in our DFT code, 6 runs (124 atoms): 162 to 2,187 s each on 16 vCPUs (AMD EPYC, Intel Xeon).", "levels of the glass in our DFT code, once with HSE06 and twice with dielectric-dependent PBE0, 6 runs (124 atoms): 413 to 1,172 s each on 16 vCPUs (AMD EPYC, Intel Xeon).", "melt and quench of the insulator on the channel with PET-MAD, 10 runs (284 atoms): 1,095 to 2,236 s each on 16 vCPUs (AMD EPYC, Intel Xeon).", "r²SCAN relaxation of the stack in our DFT code, 10 runs (284 atoms): 265 to 1,546 s each on 16 vCPUs (AMD EPYC, Intel Xeon)."]}